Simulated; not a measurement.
{"formula": "CuAlOSe", "space_group": "P4/nmm", "property": "Seebeck coefficient against doping and temperature", "of": {"carriers": "holes"}, "method": {"name": "Boltzmann equation at a constant relaxation time, on HSE06's bands with spin–orbit coupling, as our own script fitted them to its levels and r²SCAN's", "program": "The DFT code and BoltzTraP2 26.3.1", "known_error": "In our tests on five undoped semimetals at 300 K, it had the wrong sign in two, and missed the measured coefficients by 8 to 79 μV/K, while it gave another, Fe₂VAl, a false gap of about 1 eV. In later tests with the DFT code on ScAs and WSi₂, whose bands overlap by over 1 eV, it had the right signs, and missed their small coefficients by up to 7 μV/K. Our only test on a doped crystal whose bands overlap by over 0.1 eV in r²SCAN was Cu₃SbSe₄, which is really a semiconductor, and there it missed measured coefficients by up to 370 μV/K. Our checks add no k-points between the lines that a note describes, so a value can occasionally be off by several times what they show, above all where many bands cross near an edge, as in a supercell."}, "notes": ["Each mass is that of one parabolic band with as many holes and the same conductivity or Seebeck coefficient. Those are of the holes alone, and count the undoped crystal's own among them.", "The values without an axis are for grains of all orientations side by side.", "While one sign of carrier conducts, the coefficient depends on how the relaxation time changes with energy, and not on its length. The second set of values has scattering in proportion to the density of states, which in doped crystals missed measurements by more, nearly always falling short, and sometimes had the wrong sign. Among undoped semimetals it had the measured sign in CoSi, NbP, NbAs, TaAs and ScAs, but on r²SCAN's bands not in Fe₂VAl.", "Doping only moves the Fermi level in the static crystal's bands, which is crude at 10²¹ per cm³. Phonon drag and polarons are left out, and whether the crystal can be so doped or so heated isn't calculated.", "The remaining notes are on the crystal's structure and ground state.", "r²SCAN puts Cu's and Ag's filled d levels too high, so such a compound's gap is typically 0.6 to 1.1 eV too narrow, and can close."], "caution": "Some of these results are doubtful; see the notes after them.", "structure": {"origin_choice": 2, "cell": {"a": 3.521, "c": 8.746}, "sites": [["Cu", "2a", 0.75, 0.25, 0], ["Al", "2c", 0.25, 0.25, 0.4087], ["O", "2b", 0.75, 0.25, 0.5], ["Se", "2c", 0.25, 0.25, 0.7985]], "relaxed_in": "r²SCAN", "starting_structure": "a calculated one from the Open Quantum Materials Database"}, "values": {"net_doping_per_cm3": [1e+18, 1e+19, 1e+20, 1e+21], "seebeck_coefficient_microvolt_per_K": {"300 K": [56, 57, 63, 60], "600 K": [66, 67, 76, 92], "900 K": [64, 65, 73, 102]}, "seebeck_coefficient_with_scattering_by_density_of_states_microvolt_per_K": {"300 K": [-44, -42, -30, 40], "600 K": [-37, -36, -32, 38], "900 K": [-27, -26, -22, 31]}, "seebeck_coefficient_by_axis_microvolt_per_K": {"a": {"300 K": [67, 68, 73, 64], "600 K": [78, 79, 88, 98], "900 K": [72, 73, 82, 109]}, "c": {"300 K": [-12, -12, -11, -4], "600 K": [-20, -20, -19, -11], "900 K": [-15, -15, -16, -15]}}, "conductivity_over_relaxation_time_1e18_per_ohm_m_s": {"300 K": [31, 31, 34, 70], "600 K": [38, 39, 41, 73], "900 K": [48, 48, 50, 77]}, "conductivity_over_relaxation_time_by_axis_1e18_per_ohm_m_s": {"a": {"300 K": [40, 40, 45, 99], "600 K": [51, 51, 54, 100], "900 K": [65, 65, 68, 110]}, "c": {"300 K": [13, 13, 13, 12], "600 K": [14, 14, 14, 12], "900 K": [14, 14, 14, 13]}}, "undoped_seebeck_coefficient_microvolt_per_K": {"300 K": 56, "600 K": 66, "900 K": 64}, "undoped_seebeck_coefficient_with_scattering_by_density_of_states_microvolt_per_K": {"300 K": -44, "600 K": -37, "900 K": -27}, "undoped_seebeck_coefficient_by_axis_microvolt_per_K": {"a": {"300 K": 67, "600 K": 77, "900 K": 72}, "c": {"300 K": -12, "600 K": -20, "900 K": -15}}, "undoped_conductivity_over_relaxation_time_1e18_per_ohm_m_s": {"300 K": 31, "600 K": 38, "900 K": 48}, "undoped_conductivity_over_relaxation_time_by_axis_1e18_per_ohm_m_s": {"a": {"300 K": 40, "600 K": 51, "900 K": 65}, "c": {"300 K": 13, "600 K": 14, "900 K": 14}}, "undoped_carriers_of_each_sign_per_cm3": {"300 K": 2.6e+20, "600 K": 3.4e+20, "900 K": 4.5e+20}, "fermi_level_below_the_valence_band_top_eV": {"300 K": [0.04, 0.05, 0.06, 0.13], "600 K": [0.02, 0.02, 0.03, 0.12], "900 K": [0.0, 0.0, 0.01, 0.11]}, "conductivity_mass_in_electron_masses": {"300 K": [0.49, 0.49, 0.49, 0.5], "600 K": [0.5, 0.5, 0.5, 0.51], "900 K": [0.52, 0.52, 0.52, 0.53]}, "seebeck_mass_in_electron_masses": {"300 K": [2.9, 2.9, 2.9, 2.8], "600 K": [2.7, 2.7, 2.7, 2.6], "900 K": [2.5, 2.5, 2.5, 2.3]}, "highest_power_factor_over_relaxation_time_1e10_W_per_m_K2_s": {"300 K": 25, "600 K": 62, "900 K": 81}, "doping_at_that_power_factor_per_cm3": {"300 K": 9e+20, "600 K": 1e+21, "900 K": 1e+21}, "seebeck_coefficient_at_that_power_factor_microvolt_per_K": {"300 K": 61, "600 K": 92, "900 K": 102}, "overlap_of_these_bands_eV": 0.26}, "ground_state": {"method": "r²SCAN", "program": "dft", "energy_above_hull_meV_per_atom": 447, "magnetic_order": "none"}, "notes_on_the_results": {"notes": ["The bands are r²SCAN's, corrected by a fit to HSE06's own levels at 55 k-points. Near the edges the fit misses a point that is left out of it by about 5 meV, on average.", "The bands have an overlap of 0.26 eV, against an overlap of 0.45 eV in r²SCAN with spin–orbit coupling. A narrow gap or an overlap can change much with the method, and these results with it. HSE06 was made self-consistent on a thin k-mesh, which can widen a narrow gap by about 0.05 eV.", "Within 0.3 eV of their top, the valence bands have maxima at a point near k = (0.35, 0, 0.5) (4 valleys) and at Z (one valley, 0.08 eV lower). Here k is in the reciprocal axes of the conventional cell. Valleys with a barrier of under 15 meV between them count as one. Where two bands cross, the interpolation can make the crossing look like a valley.", "The sums count the calculated bands' states within 1.2 eV of the band edges, with BoltzTraP2's limit on the Fermi function's argument (fd._FD_XMAX) set to 60. For the second set, our script finds the mean squared velocity at each energy in bins of 0.005 meV, on up to eight randomly shifted k-meshes.", "BoltzTraP2 interpolated the bands from 1,159 k-points that symmetry leaves distinct, and misses further points near the edges by about 5 meV. The crystal's lattice planes lie up to 8.7 Å apart, so each k-point near a band edge was put on a line of 12 across the zone, at right angles to those planes. As a check, the sums were repeated with lines of half as many, and with a Fourier series that is smoother from one line to the next, and on a coarser mesh of the interpolated bands, each time with other random shifts. That changes the given tables of Seebeck coefficients and conductivities by 1% or less, with a coefficient's size taken as at least 86 μV/K and at most 500.", "If the real crystal has a gap, even HSE06 may leave it too narrow or closed, since the structure was relaxed without one, which can move the bonds that set it.", "The undoped crystal's own electrons and holes change the coefficient by 10 μV/K or more up to 10²¹ per cm³ at 300 K, up to 10²¹ at 600 K and up to 10²¹ at 900 K, and the second set's often at heavier doping and lower temperature too. Those values hang on the overlap, and on giving electrons and holes the same relaxation time.", "The undoped values hang on the overlap, and the coefficient above all on the assumption that electrons and holes have the same relaxation time. At 300, 600 and 900 K the two sets disagree even in its sign, so the bands alone don't settle it.", "The highest power factor is sought among the dopings of 10¹⁷ to 10²¹ per cm³ that give the coefficient the carriers' own sign, and leave the Fermi level within 0.5 eV of the overlap. At 600 and 900 K it is still rising at one of those limits. At 300 and 600 K its coefficient is under 100 μV/K in size, so the carriers' own conduction of heat would leave a poor thermoelectric."]}, "run_times": {"this_property": ["r²SCAN+SOC single point with band energies, 11 runs (8 atoms, 486 k-points): from 9 s (bands at 23 k-points) to 26 s (bands at 126 k-points) on 16 vCPUs (AMD EPYC), summing to 3.0 min.", "Gaussian-process model of a hybrid's correction to the bands, 3 runs: 1 to 2 s each on 4 vCPUs (AMD EPYC), summing to 5 s.", "HSE06+SOC single point with band energies, 2 runs (8 atoms, 36 k-points, light settings): 34 s (bands at 20 k-points) and 44 s (bands at 25 k-points) on 16 vCPUs (AMD EPYC).", "r²SCAN+SOC single point with band energies, 3 runs (8 atoms, 486 k-points, bands at 159 k-points): 20 to 21 s each on 16 vCPUs (Intel Xeon), summing to 61 s.", "BoltzTraP2, band interpolation and Boltzmann transport, 4 runs (8 atoms, 4 bands): from 38 s to 72 s (both of those: 1,159 irreducible k-points) on 4 vCPUs (Intel Xeon), summing to 3.5 min.", "BoltzTraP2, band interpolation and search for valleys (8 atoms, 4 bands, 688 irreducible k-points): 27 s on 4 vCPUs (Intel Xeon).", "Together these used 1.7 vCPU-hours."]}}